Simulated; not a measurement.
{"formula": "PrRu4P12", "space_group": "Im-3", "property": "the elastic constants, and the bulk, shear and Young's moduli", "method": {"name": "small strains, starting from the crystal as relaxed in AM05", "program": "VASP 6.6.1", "run_in": "AM05", "as_run": ["VASP strained the relaxed crystal, in AM05."], "in_general": "The cell is strained slightly along each independent direction, its atoms are relaxed, and the elastic constants are read from the stresses, in the ground state's own method and magnetic order. The moduli are Hill's means for a dense polycrystal at 0 K. They say how a perfect crystal gives at first, and nothing of when it yields or breaks. Our DFT code, VASP or ABINIT gives the forces and stresses, and our own scripts fit the constants to them. Outside our DFT code they also relax the atoms, and they correct VASP's stress for its cutoff.", "caveats": ["Our PAW files hold the 4f electrons of Pr in the core, as those of a trivalent ion, so its 4f moments and levels are left out unless a method treats that shell by name."]}, "notes": ["VASP strained the relaxed crystal, in AM05."], "structure": {"cell": {"a": 8.009}, "sites": [["Pr", "2a", 0, 0, 0], ["Ru", "8c", 0.25, 0.25, 0.25], ["P", "24g", 0, 0.1448, 0.3576]], "relaxed_in": "AM05", "starting_structure": "a calculated one from the Materials Project"}, "values": {"bulk_modulus_in_GPa": 181, "shear_modulus_in_GPa": 106, "Young's_modulus_in_GPa": 266}, "notes_on_the_results": {"notes": ["Elastic constants in GPa (atoms relaxed under strains of about 2%): C₁₁ = 320, C₁₂ = 112, C₄₄ = 107.", "A polycrystal, by Hill's mean: bulk modulus 181 GPa, shear modulus 106 GPa, Young's modulus 266 GPa, Poisson's ratio 0.26."]}, "run_times": {"this_calculation": ["The learned potential PET-OMat, finite-difference Hessian to precondition DFT's relaxation, 2 runs (17 atoms): 16 s each on 4 vCPUs (AMD EPYC).", "VASP, AM05 relaxation in a fixed cell for the elastic constants, 2 runs (17 atoms, 9×9×9 k-mesh): 12 min (3 steps) and 15 min (4 steps) on 32 vCPUs (AMD EPYC).", "Together these used 14 vCPU-hours."]}}